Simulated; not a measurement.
{"formula": "C30H24CoN4O8", "space_group": "P-1", "property": "relaxed structure and formation energy", "method": {"name": "r²SCAN+rVV10", "program": "dft", "known_error": "On molecular and organic crystals with hydrogen in our tests, none with a Hubbard U, it put 14 formation energies 0.1 eV per atom below their measured enthalpies, and made volumes 5% too small, on average. Its competing phases and elements may have used one too. Put on one zero, their energies agreed within 0.13 meV per atom in nine of ten, but about one magnetic run in fifty ended in another state."}, "notes": ["The hull is built from a list of measured and predicted phases of these elements, in the same method. Most of those were relaxed by a learned potential and then loosely by DFT, which in a few left the potential's cell as it was.", "In our tests the cohesive energies of 22 transition metals missed by 0.4 eV per atom on average, and a compound carries its elements' errors in proportion.", "The formation energy leaves out zero-point energy, which matters with so much hydrogen, and in our tests those of compounds rich in N–H bonds lay 0.06 to 0.19 eV per atom below their measured enthalpies.", "An organic compound can lie far above the hull and still keep, since its bonds change only over high barriers.", "The groups are judged by their atoms' distances, and leave out bonds to metals.", "A label such as N1 counts that element's sites, in the structure's order.", "The formation energy is relative to N₂ molecules, H₂ molecules, ferromagnetic fcc Co (lower in r²SCAN+rVV10 than its usual form), graphite and O₂ molecules.", "Our list of phases has no other structure of this formula, so none was compared.", "Without a U, the gap in r²SCAN+rVV10 of a compound with moments on an open d shell can be several times too narrow.", "r²SCAN+rVV10 can choose the wrong magnetic order, or give one to a crystal that really has none."], "caution": "Some of these results are doubtful; see the notes after them.", "values": {"formation_energy_eV_per_atom": -0.284, "energy_above_hull_meV_per_atom": 169, "cohesive_energy_eV_per_atom": 5.27, "band_gap_eV": 1.52, "gap_is_direct": false, "least_direct_gap_eV": 1.56, "density_g_per_cm3": 1.65, "volume_Å3_per_atom": 9.45, "magnetic_order": "ferromagnetic", "kind_of_order_is_decided_in_this_method": false, "net_moment_μB_per_formula_unit": 3.0, "covalent_groups_of_non_metals_per_formula_unit": {"C10H8N2": 1, "C10H6NO3": 2, "H2O": 2}, "dimensions_of_bonding": 1, "is_polar": false, "nearest_neighbours_Å": {"H–O": 0.99, "N–H": 1.03, "H–C": 1.08, "C–O": 1.25, "N–C": 1.34, "C–C": 1.36, "Co–O": 2.09}, "neighbours": {"N1": "2 C at 1.34 Å (117° apart) and 1 Co at 2.12 Å", "N2": "1 H at 1.03 Å and 2 C at 1.36 and 1.37 Å (C–N–C 125°)", "H1, H3, H5, H6, H7, H8, H10, H11 and H12": "1 C at 1.08 to 1.09 Å", "H2": "1 N at 1.03 Å, facing 1 O at 1.85 Å (N–H···O 160°)", "H4 and H9": "1 O at 0.99 Å, facing 1 O at 1.66 Å (O–H···O 165 to 172°)", "Co": "4 O at 2.09 Å and 2 N at 2.12 Å [CoO₄N₂ octahedron, angles 86 to 94°]", "C1, C11 and C15": "3 C at 1.36 to 1.51 Å", "C2 and C4": "1 H at 1.08 Å, 1 N at 1.34 Å and 1 C at 1.38 Å (N–C–C 123°)", "C3, C5, C6, C7, C10, C12 and C14": "1 H at 1.08 to 1.09 Å and 2 C at 1.36 to 1.43 Å (C–C–C 119 to 121°)", "C8": "1 O at 1.26 Å, 1 N at 1.36 Å and 1 C at 1.43 Å", "C9": "1 N at 1.37 Å and 2 C at 1.40 and 1.41 Å", "C13": "2 O at 1.25 and 1.26 Å (127° apart) and 1 C at 1.51 Å", "O1": "2 H at 0.99 Å (107° apart) and 1 Co at 2.09 Å", "O2 and O4": "1 C at 1.25 to 1.26 Å", "O3": "1 C at 1.26 Å and 1 Co at 2.09 Å (C–O–Co 130°)"}, "lowest_mixture_of_other_formulas": [{"formula": "C", "share_of_atoms": 0.433}, {"formula": "(NH4)2CO3·H2O", "space_group": "Pnma", "share_of_atoms": 0.254, "formation_energy_eV_per_atom": -0.855, "structure_is_from": "OQMD"}, {"formula": "NH3·H2O", "space_group": "Pbca", "share_of_atoms": 0.209, "formation_energy_eV_per_atom": -0.675}, {"formula": "H2O", "space_group": "R-3", "share_of_atoms": 0.09, "formation_energy_eV_per_atom": -1.067, "structure_is_from": "the Materials Project"}, {"formula": "Co", "share_of_atoms": 0.015}], "energy_above_that_mixture_meV_per_atom": 169}, "structure": {"cell": {"a": 8.252, "b": 9.606, "c": 9.555, "alpha": 107.48, "beta": 103.76, "gamma": 109.13}, "sites": [["N", "2i", 0.007, 0.821, 0.8104], ["N", "2i", 0.186, 0.9249, 0.4713], ["H", "2i", 0.0677, 0.7364, 0.1685], ["H", "2i", 0.0671, 0.9221, 0.4034], ["H", "2i", 0.1649, 0.1508, 0.3629], ["H", "2i", 0.1765, 0.1652, 0.8556], ["H", "2i", 0.1812, 0.3705, 0.5842], ["H", "2i", 0.1812, 0.7743, 0.9639], ["H", "2i", 0.1886, 0.5541, 0.7577], ["H", "2i", 0.1755, 0.5301, 0.0579], ["H", "2i", 0.2803, 0.2312, 0.0412], ["H", "2i", 0.4119, 0.4898, 0.2351], ["H", "2i", 0.4482, 0.0857, 0.8563], ["H", "2i", 0.4613, 0.3476, 0.4774], ["Co", "1a", 0, 0, 0], ["C", "2i", 0.0012, 0.5664, 0.5644], ["C", "2i", 0.0906, 0.2211, 0.3414], ["C", "2i", 0.0984, 0.3457, 0.4656], ["C", "2i", 0.1026, 0.7374, 0.8403], ["C", "2i", 0.1041, 0.6123, 0.723], ["C", "2i", 0.1713, 0.7177, 0.2447], ["C", "2i", 0.2331, 0.6044, 0.1841], ["C", "2i", 0.25, 0.0219, 0.6282], ["C", "2i", 0.2463, 0.8123, 0.4078], ["C", "2i", 0.3671, 0.5812, 0.2836], ["C", "2i", 0.3823, 0.7918, 0.5101], ["C", "2i", 0.3942, 0.007, 0.7316], ["C", "2i", 0.4037, 0.1281, 0.2111], ["C", "2i", 0.4391, 0.6729, 0.4444], ["C", "2i", 0.4546, 0.8934, 0.6756], ["O", "2i", 0.1579, 0.1916, 0.9572], ["O", "2i", 0.1786, 0.1159, 0.674], ["O", "2i", 0.2399, 0.0197, 0.1555], ["O", "2i", 0.4595, 0.2504, 0.1826]], "relaxed_in": "r²SCAN+rVV10", "before_relaxation": {"source": "a measured one from the Crystallography Open Database", "space_group": "P-1", "cell": {"a": 8.365, "b": 9.769, "c": 9.87, "alpha": 108.83, "beta": 104.85, "gamma": 107.61}, "sites": [["N", "2i", 0.0078, 0.8182, 0.8104], ["N", "2i", 0.1877, 0.9261, 0.4788], ["H", "2i", 0.09, 0.7362, 0.1892], ["H", "2i", 0.1044, 0.9356, 0.4154], ["H", "2i", 0.1525, 0.1646, 0.3605], ["H", "2i", 0.1637, 0.1641, 0.8722], ["H", "2i", 0.1645, 0.3683, 0.5633], ["H", "2i", 0.1697, 0.7596, 0.9387], ["H", "2i", 0.1725, 0.5572, 0.7446], ["H", "2i", 0.192, 0.5478, 0.0895], ["H", "2i", 0.2571, 0.2134, 0.0227], ["H", "2i", 0.4087, 0.5083, 0.253], ["H", "2i", 0.4454, 0.0756, 0.8405], ["H", "2i", 0.4736, 0.341, 0.4833], ["Co", "1a", 0, 0, 0], ["C", "2i", 0.0018, 0.5664, 0.5645], ["C", "2i", 0.0875, 0.2225, 0.3388], ["C", "2i", 0.0948, 0.3448, 0.462], ["C", "2i", 0.1016, 0.7338, 0.8362], ["C", "2i", 0.1033, 0.6108, 0.7196], ["C", "2i", 0.178, 0.7217, 0.2554], ["C", "2i", 0.2388, 0.6092, 0.1965], ["C", "2i", 0.2484, 0.0213, 0.6327], ["C", "2i", 0.2502, 0.8143, 0.4163], ["C", "2i", 0.3695, 0.5855, 0.2945], ["C", "2i", 0.3836, 0.7945, 0.5169], ["C", "2i", 0.3932, 0.0072, 0.7349], ["C", "2i", 0.4014, 0.1232, 0.207], ["C", "2i", 0.4399, 0.676, 0.4517], ["C", "2i", 0.455, 0.8968, 0.6808], ["O", "2i", 0.1507, 0.1878, 0.959], ["O", "2i", 0.1765, 0.1132, 0.6783], ["O", "2i", 0.2413, 0.0192, 0.1531], ["O", "2i", 0.4536, 0.2403, 0.1795]]}}, "measured": ["Measured at 298 K: a = 8.365 Å, b = 9.769 Å, c = 9.870 Å, α = 108.83°, β = 104.85° and γ = 107.61° (Qin et al., CrystEngComm, 2012; COD 7214724). The relaxed volume is 5.4% smaller. In the measured cell, the relaxed fractional coordinates put every atom but H within 0.11 Å of its measured place, and every H within 0.28 Å. A measured place of H is often rough, above all where it was found with X-rays, which hardly see H and put it too near the atom that it is bonded to."], "notes_on_the_results": {"notes": ["DFT reaches this structure both by itself and after a learned potential has taken the relaxation's first steps. No distortion of lower symmetry was looked for, except any that an order of spins or orbitals brings, so the crystal may be unstable against one.", "Another state ties with parallel spins, which are shown by convention.", "Its volume ends 5% smaller than in the measured structure from which it began. The calculation leaves out thermal and zero-point expansion.", "The strongest bonds, judged by their lengths, form chains, and the shortest contact between those is H–O at 1.66 Å. Between atoms other than H it is O–O at 2.65 Å.", "The magnetic order is undecided, since the lowest states are too close to rank with confidence. The spins lie 8.3 Å or more apart and hardly couple, so they would be paramagnetic at all but the lowest temperatures.", "The gap depends on the order: in r²SCAN+rVV10 and on the same k-points, another state, with opposed spins and no net moment, has a gap that is 0.06 eV wider.", "The band gap is indirect, from the zone-boundary point k = (0, 0.5, −0.5) to the zone-boundary point k = (0, 0, 0.5). Both edges of the gap belong to the minority spin. The least direct gap within one spin lies at the zone-boundary point k = (0, 0, 0.5). Here k is in the reciprocal axes of the conventional cell."]}, "run_times": {"relaxation_and_ground_state": ["The learned potential PET-OMat, first guess at the structure, which DFT may not use (67 atoms): 53 s on 4 vCPUs (AMD EPYC).", "r²SCAN+rVV10 single point, 15 runs: from 12 s (67 atoms, 12 k-points, spin-polarised, light settings) to 43 s (134 atoms, 6 k-points, spin-polarised, light settings) on 16 vCPUs, summing to 7.1 min.", "r²SCAN+rVV10 relaxation, 5 runs (spin-polarised): from 34 s (67 atoms, 18 k-points, 2 steps) to 6.2 min (134 atoms, 40 k-points, 2 steps) on 16 vCPUs, summing to 12 min.", "r²SCAN+rVV10 single point with band energies, 2 runs (67 atoms, 80 k-points, spin-polarised): 2.2 min (bands at 23 k-points) and 2.5 min (bands at 78 k-points) on 16 vCPUs (AMD EPYC).", "Together these used 6.5 vCPU-hours."]}}